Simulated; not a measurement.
{"formula": "ThFe4P12", "space_group": "Im-3", "property": "electric field gradients and quadrupole couplings", "method": {"name": "r²SCAN", "program": "dft", "known_error": "In our tests on 74 crystals, 83 quadrupole couplings of various elements lay typically 10% from the measured ones, and within 25% four times in five, though small ones can be far off."}, "notes": ["The gradients are for atoms at rest. Vzz is the tensor's principal value of largest size.", "Spin–orbit coupling is left out, which can move the gradients at and beside Th. In our tests it moved some heavy elements' by next to nothing, and Bi's in Bi₂Se₃ by over half."], "values": {"sites": {"Th": {"Vzz_1e21_V_per_m2": 0.0}, "Fe": {"Vzz_1e21_V_per_m2": 0.91, "asymmetry": 0.0, "Vzz_axis": "along ⟨111⟩"}, "P": {"Vzz_1e21_V_per_m2": -6.06, "asymmetry": 0.5}}}, "structure": {"cell": {"a": 7.781}, "sites": [["Th", "2a", 0, 0, 0], ["Fe", "8c", 0.25, 0.25, 0.25], ["P", "24g", 0, 0.1517, 0.3516]], "relaxed_in": "r²SCAN", "starting_structure": "a measured one from the Crystallography Open Database"}, "ground_state": {"method": "r²SCAN", "program": "dft", "energy_above_hull_meV_per_atom": 0, "magnetic_order": "none"}, "notes_on_the_results": {"notes": ["Among the atoms of Fe, Vzz lies along 4 different directions.", "By Löwdin's projections, Fe's d orbitals hold 7.11 electrons, and dxy + dx²−y² − (dxz + dyz)/2 − dz² is −0.03, with z along the axis of Vzz. These counts move charge from anions to cations, so they compare only between sites with like neighbours, and to about 0.03 electron. A positive imbalance makes Vzz more positive, but uneven p orbitals, which aren't counted, often outweigh it.", "The remaining notes are on the crystal's structure and ground state.", "At its size, the gap in r²SCAN is typically 20 to 40% too narrow, by our tests, and can be under half the real one."]}, "run_times": {"this_property": ["r²SCAN single point with electric field gradients (17 atoms, 6×6×6 k-mesh): 20 s on 4 vCPUs (AMD EPYC).", "r²SCAN single point (17 atoms, 6×6×6 k-mesh): 25 s on 4 vCPUs (AMD EPYC).", "Together these used 3.0 vCPU-minutes."]}}